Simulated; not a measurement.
{"film": "amorphous silicon oxycarbide with 9% C and no H", "guest": "Ni", "method": "Plane-wave PAW DFT in our DFT code, at Γ, in fixed periodic cells with one added atom of the guest. Many starts were proposed by a learned potential, and r²SCAN found every structure here, with a cutoff of 330 eV, coarse grids and a held total spin. Energies are single points at those structures, with a free spin and the program's search for lower electronic states, in r²SCAN, r²SCAN+rVV10 and PBEsol at 570 eV, and in HSE06 and DD-PBE0 at 510 eV. (The cutoffs are smooth, and the program's warnings quote their upper ends, 10% higher.) Another method may prefer another site, spin or path than r²SCAN's. DD-PBE0 is PBE0 with 1/ε∞ of exact exchange, here 0.39. A full shell with a wide gap was tested for a magnetic state only in r²SCAN. There is no spin–orbit coupling, and no thermal or zero-point term. A cell's highest filled and lowest empty Kohn–Sham levels are given where they lie at the guest, shifted for its images, which can put them outside the gap.", "cells": "The film is modelled by 5 periodic cells, with no surface, which were chosen from 12 for a low energy and a wide gap. Each was built from chosen groups, with no dangling bond, by Wooten, Winer and Weaire's bond switching on our own rough springs, at a chosen 2.3 g/cm³, so its chemistry is assumed, and a deposited film has more defects. The learned potential PET-MAD-S 1.6 then relaxed each, with or without a brief anneal, and kept whichever of 50 or more local disturbances lowered it, and r²SCAN+rVV10 relaxed it to zero stress. This record uses 3 of them.", "check_against_measurements": "We found no measured energy of solution or charge level to check these against. Ten ions' bonds in silica, two silicate glasses and As₂Se₃ were a mean of 3.7% from those in X-ray absorption, and mostly too long, which missed our mark of 3%. The measured ions have compensating charges nearby, which these lack, and six are in a glass of another composition.", "known_errors": "Cells scatter by a median 0.14 eV, and in 10 trials another seed's first search moved the stablest energy by a mean of 0.15 eV (each about 6% of a typical one), and at worst by 0.65 eV. In cells four times as large, 9 energies at charge +1 moved by a mean of 0.02 eV (about 1%), 16 at +2 by 0.10 eV (2%), and 10 at higher charges by 0.25 eV (5%), and at worst by 0.53 eV. About a tenth of charged sites have a potential that is centred away from the guest, and can be further off. VASP's r²SCAN, at the same structures, differed from 21 energies of solution by a mean of 0.04 eV (1.5%). A search twice as hard found a site over 0.1 eV lower for 16 of 81 charges, and ended that much higher for 3. Real films have rarer and deeper sites, and other defects, than a few small cells do, and their density may differ.", "film_alone": {"atoms_in_a_cell": {"Si": 42, "C": 10, "O": 64}, "density_g_per_cm3": 2.38, "r²SCAN_permittivity_at_Γ_as_a_median_of_three_cells": {"static": 4.67, "optical": 2.57}, "gap_at_Γ_eV": {"r²SCAN": 5.34, "r²SCAN+rVV10": 5.29, "PBEsol": 4.69, "HSE06": 6.15, "DD-PBE0": 8.11}}, "definitions": "An energy of solution is that of moving one atom from its own crystal (ferromagnetic fcc Ni, relaxed in each semilocal method on a dense mesh), or from the vacuum, to the lowest site found in a cell. Any electrons go to or from the middle of that method's gap. A real contact sets another Fermi level, and each eV higher adds the charge × 1 eV, so a negative energy needn't mean that the metal dissolves. A charge is the whole cell's, and needn't be the guest's oxidation state. Its images are corrected by Kumagai and Oba's scheme. Charges from −1 to +3 were tried. A learned potential relaxed over 100 starts in a cell, in its voids and its bonds, and at each charge r²SCAN relaxed the lowest few and some others. The guest replaces no atom, so a slow reaction with the film could end lower. A charge has values only if r²SCAN leaves no loose electron, hole or spin in the film in at least half of the cells, though the film's own bonds may take up or give a pair of electrons. A level under 0 or over the gap lies in a band. Two of the film's atoms count as bonded up to 0.33 Å over their covalent radii's sum, unless both are Si, Ge, B or P and they share two or more N, O or C neighbours. A bond is listed as broken or made only if their distance also changes by over 0.5 Å, and a metal's contacts with metals, Si or Ge aren't listed.", "stablest_charge_at_mid-gap": {"r²SCAN": "0", "r²SCAN+rVV10": "0", "PBEsol": "0", "HSE06": "+1", "DD-PBE0": "+1"}, "its_mean_energy_of_solution_eV": {"from_its_crystal": {"r²SCAN": 2.01, "r²SCAN+rVV10": 2.0, "PBEsol": 2.05}, "from_the_free_atom": {"r²SCAN": -2.58, "r²SCAN+rVV10": -2.85, "PBEsol": -3.41, "HSE06": -1.94, "DD-PBE0": -1.84}}, "references'_moments_μB": {"the_free_atom": 2.0, "an_atom_of_its_crystal": {"r²SCAN": 0.7, "r²SCAN+rVV10": 0.7, "PBEsol": 0.6}}, "mean_charge_levels_over_the_valence_edge_eV": {"r²SCAN": {"+2/+1": 1.0, "+1/0": 2.31, "0/−1": 3.61}, "r²SCAN+rVV10": {"+2/+1": 0.99, "+1/0": 2.32, "0/−1": 3.61}, "PBEsol": {"+2/+1": 0.34, "+1/0": 1.53, "0/−1": 3.74}, "HSE06": {"+2/+1": 1.6, "+1/0": 3.38, "0/−1": 3.86}, "DD-PBE0": {"+2/+1": 2.97, "+1/−1": 4.81}}, "methods_agree_on": {"the_stablest_charge": false, "the_sign_from_its_crystal": true, "the_sign_from_the_free_atom": true}, "by_charge": {"0": {"mean_from_its_crystal_eV": {"r²SCAN": 2.01, "r²SCAN+rVV10": 2.0, "PBEsol": 2.05}, "mean_from_the_free_atom_eV": {"r²SCAN": -2.58, "r²SCAN+rVV10": -2.85, "PBEsol": -3.41, "HSE06": -1.63, "DD-PBE0": -0.94}, "r²SCAN_lowest_sites": {"cell 1": {"from_its_crystal_eV": 2.22, "film's_bonds_changed": {"broken": {"Si–C": 1}}, "neighbours_Å": "C 1.89, O 2.11, Si 2.14, O 2.24", "guest's_Bader_charge_e": -0.02, "cell's_moment_μB": 0, "highest_filled_level": {"over_the_film's_valence_edge_eV": 1.95, "share_on_the_guest": 0.89}, "lowest_empty_level": {"over_the_film's_valence_edge_eV": 4.47, "share_on_the_guest": 0.43}}, "cell 2": {"film's_bonds_changed": {"broken": {"Si–C": 1}}, "guest's_Bader_charge_e": -0.15, "cell's_moment_μB": 0, "highest_filled_level": {"over_the_film's_valence_edge_eV": 1.81, "share_on_the_guest": 0.88}, "lowest_empty_level": {"over_the_film's_valence_edge_eV": 4.87, "share_on_the_guest": 0.22}}, "cell 3": {"film's_bonds_changed": {"broken": {"Si–C": 2}}, "neighbours_Å": "O 2.00, O 2.00, C 2.01, C 2.04", "guest's_Bader_charge_e": 0.77, "cell's_moment_μB": 0.0, "guest's_Hirshfeld_moment_μB": 0.01, "highest_filled_level": {"over_the_film's_valence_edge_eV": 1.67, "share_on_the_guest": 0.87}, "lowest_empty_level": {"over_the_film's_valence_edge_eV": 3.51, "share_on_the_guest": 0.55}}}}}, "charges_with_no_value": {"+3": "In r²SCAN a hole lies in the film, or in a new bond between its anions, in most or all of the cells."}, "doubts": ["Some of these results are doubtful; see the notes after them."], "notes_on_the_results": {"doubts": ["At charge 0, the cells' sites rank quite differently in DD-PBE0 than in r²SCAN, so the mean there is probably too high, and its levels unsure."]}, "run_times": ["the guest's starting places, by geometry alone, 3 runs: 12 s each on 4 vCPUs (Intel Xeon).", "relaxations with a learned potential, and not DFT, 30 runs (117 atoms): 4 to 28 s each on one shared H100.", "relaxations at each charge, in r²SCAN at the searches' cutoff, in our DFT code, 3 runs (117 atoms): 190 to 233 s each on one H100.", "single points in r²SCAN, then r²SCAN+rVV10, then PBEsol, with the search for lower states, in our DFT code, 15 runs (116 to 117 atoms): 46 to 1,022 s each on 8 vCPUs (AMD EPYC, AMD EPYC 9755, Intel Xeon 6975P-C).", "single points in HSE06, then DD-PBE0, with the search for lower states, in our DFT code, 3 runs (116 atoms): 15 to 24 s each on one H200.", "single points in HSE06, then DD-PBE0, with the search for lower states, in our DFT code, 12 runs (117 atoms): 29 to 85 s each on one H100.", "relaxations of the film with the guest taken out, in r²SCAN at the searches' cutoff, in our DFT code, 3 runs (116 atoms): 179 to 239 s each on 4 vCPUs (AMD EPYC 9755).", "single points in r²SCAN, with the search for lower states, in our DFT code (116 atoms): 351 s on 8 vCPUs (AMD EPYC 9755).", "the free atom in r²SCAN, in our DFT code (1 atoms): 366 s on 8 vCPUs (AMD EPYC).", "the free atom in r²SCAN+rVV10, in our DFT code (1 atoms): 402 s on 8 vCPUs (AMD EPYC).", "the free atom in PBEsol, in our DFT code (1 atoms): 344 s on 8 vCPUs (AMD EPYC).", "the free atom in HSE06, in our DFT code (1 atoms): 171 s on 8 vCPUs (AMD EPYC).", "the free atom in DD-PBE0, in our DFT code (1 atoms): 323 s on 8 vCPUs (AMD EPYC).", "the guest's own crystal, relaxed in r²SCAN, in our DFT code (1 atoms): 9 s on 8 vCPUs (AMD EPYC).", "the guest's own crystal, relaxed in r²SCAN+rVV10, in our DFT code (1 atoms): 8 s on 8 vCPUs (AMD EPYC).", "the guest's own crystal, relaxed in PBEsol, in our DFT code (1 atoms): 8 s on 8 vCPUs (AMD EPYC)."]}